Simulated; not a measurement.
{"formula": "ZrVO4", "space_group": "I4_1md", "property": "band gap", "method": {"name": "HSE06, without phonons or spin–orbit coupling", "program": "dft", "known_error": "In our tests on seven magnetic oxides of Ti or V, HSE06's gap was 0.9 to 2.2 eV wider than the measured one."}, "notes": ["The least direct gap is taken within one spin.", "HSE06's band edges were sought on its k-mesh, at points where the ground state's bands lie at or near their edges, and where its own levels pointed to a narrower gap. So a place that symmetry doesn't fix is usually taken from those bands, and is only rough.", "HSE06 can hold up moments and open a false gap in a compound that is really a metal, as many with one d electron or a mixed valence are.", "Coordinates of k are in the reciprocal axes of the conventional cell.", "The remaining notes are on the crystal's structure and ground state.", "r²SCAN+U can choose the wrong magnetic order, or give one to a crystal that really has none.", "A U can give moments to a compound with one d electron that really has none, as it does the metal SrVO₃, and VO₂, whose ions really pair."], "values": {"band_gap_eV": 2.11, "gap_type": "indirect", "valence_top_at": "near k = (0.61, 0, 0)", "conduction_bottom_at": "Γ", "least_direct_gap_eV": 2.23, "least_direct_gap_at": "near k = (0.61, 0, 0)", "sizes_of_the_largest_moments_within_atomic_spheres_μB": {"V": 0.8}}, "structure": {"cell": {"a": 6.662, "c": 6.137}, "sites": [["Zr", "4a", 0, 0, 0], ["V", "4a", 0, 0, 0.4998], ["O", "8b", 0, 0.1919, 0.2729], ["O", "8b", 0, 0.1971, 0.7344]], "relaxed_in": "r²SCAN+U (U = 1 eV on V)", "starting_structure": "a calculated one from the Alexandria database"}, "ground_state": {"method": "r²SCAN+U", "program": "dft", "energy_above_hull_meV_per_atom": 104, "band_gap_eV": 0.59, "magnetic_order": "ferromagnetic"}, "notes_on_the_results": {"notes": ["Both edges belong to the majority spin.", "The remaining notes are on the crystal's structure and ground state.", "Another structure of this formula, one from Alexandria in space group P2/c, lies 98 meV per atom below the crystal."]}, "run_times": {"this_property": ["HSE06 single point with band energies (12 atoms, 4×4×4 k-mesh, bands at 5 k-points, spin-polarised): 43 s on 16 vCPUs (AMD EPYC)."]}}